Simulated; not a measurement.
{"step": "CNH* → NH* + C*", "face": "TiN(100)", "about": "Part of a network of reactions for the thermal atomic layer deposition of TiN on itself. The slab was cut from the crystal at rev-vdW-DF2's lattice (a = 4.230 Å), and is 6.4 Å thick, with its lowest 50% of atoms held and N and Ti outermost. In rev-vdW-DF2 it had the lowest surface energy of 6 endings with the film's own formula, of 6 low-index faces that aren't polar, each in its smallest cell. In rev-vdW-DF2's tests of this slab with Cl, CO and an adatom, a finer k-mesh than the energies' moved an energy of adsorption by up to 0.03 eV (1.4%), a wider cell (where the site was the same) by 0.010 eV (0.5%), and more held layers by 0.12 eV (6.2%), where the percentages are of those energies' mean size. Its low work function can bring the program's warning of density in the vacuum, but 7.5 Å more vacuum moved the energies of NH₃, NH₂ and Br by under 0.001 eV (0.1% of their binding). Vibrations are taken on a rigid slab, so by the reduced mass the stretch of a bond to one of its N, other than H's, can be a quarter or more too low.", "method": "Plane-wave PAW DFT in our DFT code. rev-vdW-DF2 made the structures and vibrations, from starts that learned potentials proposed, and r²SCAN+rVV10, optB88-vdW and RPBE are single points on those structures. optB88-vdW is close kin to rev-vdW-DF2, so their agreement shows little, and RPBE has no dispersion, so it binds large fragments too weakly. A star marks what is adsorbed. Each fragment is alone in its cell on a clean face, where a film that grows is crowded and rough. Energies are electronic, with no zero-point energy unless they say so. The slab is Ti48N48, with its lowest 48 atoms held, in a cell of 1.07 nm² by 22.5 Å, with a dipole correction. Its k-mesh is 2×2 shifted for structures and 3×3 for energies, which are extrapolated from a Gaussian smearing of 0.2 eV. Each energy had a search for lower electronic states. rev-vdW-DF2's also tested for a magnet, and the other methods have spin only where it found one. Wavenumbers are with the slab held still, so by the reduced mass the stretch of a bond to one of its atoms is too low, by up to about half where that atom is much the lighter. Reactants and products are each at their lowest found, and apart, from runs that aren't among those timed here. Atoms count as bonded within 1.22 times the sum of their covalent radii plus 0.1 Å, and hollows of different stacking aren't told apart.", "search": "The learned potential PET-MAD began 18 scans and 40 guesses with the bonds half made, and refined the lowest, which it also tried at 24 other places. Another learned potential climbed from 32 copies of the lowest tops. DFT tried 1 of the lowest paths, and a lower one may exist. Moves between sites and conformers are taken to be faster than the step. One calculator jumped between all these structures, which is the likely cause of any warning on its trajectory's energy.", "known_errors": ["Against 15 barriers of small molecules on Ru, Rh, Ir and NiAl, derived from measurements (three are those of functionals that match molecular beams, one of them RPBE), the mean absolute error was 0.41 eV (46% of the mean size) in rev-vdW-DF2, 0.50 (55%) in r²SCAN+rVV10, 0.35 (39%) in optB88-vdW and 0.16 (18%) in RPBE. On average rev-vdW-DF2 put the 7 from the gas 0.56 eV (77%) too low, the 5 splittings on the surface 0.29 eV (31%) too low and the 3 recombinations 0.28 eV (22%) too high. In rev-vdW-DF2, 29 differences between them of over 0.2 eV (0.87 on average) were 58% off, and 86% had the right sign. So rev-vdW-DF2 missed our pass mark (0.2 eV and 25%, with differences under 50% off and 85% right in sign). RPBE met it. Trends between faces are barely tested. No measured case had a halogen, a precursor or a large ligand, or was on Mo or a silicide.", "A random 162 steps were searched again on PET-MAD alone, about three times as hard and from another seed. In rev-vdW-DF2 its top was over 0.1 eV lower (about 14% of a typical barrier) in 24, and that much higher in 11. Only 10 of the lower ones were converged saddles that lead to the products, and those were at most 0.5 eV lower.", "As a test of the program alone, VASP made r²SCAN+rVV10 single points on the same structures for 1099 steps of smaller fragments without spin. Its barriers differed from our DFT code's by a mean 0.004 eV (0.6% of their mean size), and by at most 0.03."], "outcome": "The top is a saddle that was converged on DFT's forces, with a negative curvature along its mode. DFT relaxations from its two sides gave the structures before and after it. Those could stop at 0.05 eV/Å, so either may be a shelf and no true minimum.", "top_above_the_reactants_eV": {"rev-vdW-DF2": 1.56, "r²SCAN+rVV10": 1.51, "optB88-vdW": 1.45, "RPBE": 1.5, "range": "0.11 eV, 7% of their mean size (0.11 eV without RPBE)"}, "reaction_energy_eV": {"rev-vdW-DF2": 1.05, "r²SCAN+rVV10": 0.86, "optB88-vdW": 0.89, "RPBE": 0.88, "range": "0.19 eV, 21% of their mean size (0.19 eV without RPBE)", "signs": "agree"}, "rates": {"about": "By transition-state theory, at kT/h over the highest in free energy of the top and the two sides, with no tunnelling, diffusion or count of equivalent paths. Where two fragments meet, a constant is per site, and is to be multiplied by both coverages. The adsorbate's atoms vibrate harmonically on a rigid slab, with imaginary modes and those under 50 cm⁻¹ raised to that, which understates the entropy of what is loosely bound.", "°C": [200, 300, 400], "forward": {"rev-vdW-DF2_zero_point_change_to_the_top_eV": -0.11, "rev-vdW-DF2_prefactor_over_the_top_at_300_°C_per_s": "1.7e+13", "log10_rate_constant_per_s": {"rev-vdW-DF2": [-2.3, 0.5, 2.4], "r²SCAN+rVV10": [-1.8, 0.9, 2.8], "optB88-vdW": [-1.1, 1.5, 3.3], "RPBE": [-1.6, 1.1, 2.9], "range": [1.2, 1.0, 0.9], "range_without_RPBE": [1.2, 1.0, 0.9]}}, "backward": {"rev-vdW-DF2_zero_point_change_to_the_top_eV": 0.0, "rev-vdW-DF2_prefactor_over_the_top_at_300_°C_per_s": "2.3e+12", "log10_rate_constant_per_s": {"rev-vdW-DF2": [6.9, 7.9, 8.5], "r²SCAN+rVV10": [5.4, 6.6, 7.5], "optB88-vdW": [6.4, 7.4, 8.2], "RPBE": [5.8, 7.0, 7.8], "range": [1.5, 1.3, 1.0], "range_without_RPBE": [1.5, 1.3, 1.0]}}}, "in_rev-vdW-DF2": {"apart": {"CNH*": "C to 1 N and 2 Ti; N to 1 Ti", "C*": "C to 1 N and 4 Ti", "NH*": "N to 1 Ti"}, "along_the_path": {"before": {"eV_against_the_top_on_the_structures_mesh": -1.63, "parting_C1–N2_Å": 1.33, "bonded": "C to 1 N and 2 Ti; N to 1 Ti"}, "top": {"eV_against_the_top_on_the_structures_mesh": 0.0, "parting_C1–N2_Å": 2.27, "bonded": "C to 1 N and 3 Ti; N to 1 Ti"}, "after": {"eV_against_the_top_on_the_structures_mesh": -0.09, "parting_C1–N2_Å": 2.98, "bonded": "C to 1 N and 2 Ti; N to 1 Ti"}}, "at_the_top": {"bonds_to_the_slab_Å": {"C1–N(s)": [1.32], "C1–Ti(s)": [2.23, 2.43, 2.54], "N2–Ti(s)": [1.75]}, "own_bonds_Å": {"N2–H3": 1.02}, "bader_charge_e": -0.62, "bader_charges_e": {"C1": 0.08, "N2": -1.08, "H3": 0.37}, "work_function_eV": {"clean": 3.17, "with_it": 3.66}, "d_band_centre_of_the_bonded_atoms_when_clean_eV": 0.79, "largest_move_of_a_slab_atom_Å": 0.53, "wavenumbers_cm-1": "176i 178 261 294 442 638 725 923 3480", "structure_Å": "C1 0.00 0.00 1.15; N2 -0.79 1.91 2.09; H3 -0.70 1.59 3.05; Ti(s) -0.82 2.27 0.37; Ti(s) 1.76 0.56 -0.08; Ti(s) 0.03 -2.08 -0.09; N(s) -0.40 0.16 -0.09"}}, "run_times": ["a search for a fragment's poses with the learned potential PET-MAD (99 atoms): 130 s on 16 vCPUs (AMD EPYC).", "a search for a step's saddles with the learned potential PET-MAD (99 atoms): 1,073 s on 16 vCPUs (AMD EPYC).", "rev-vdW-DF2 search for a saddle and its ends in our DFT code, with the learned potential PET-MAD choosing the steps (99 atoms): 1,090 s on 16 vCPUs (Intel Xeon).", "rev-vdW-DF2 relaxation of a slab in our DFT code (96 atoms): 72 s on 16 vCPUs (Intel Xeon).", "rev-vdW-DF2 single point on a slab in our DFT code, with a search for lower electronic states, 3 runs (96 to 99 atoms): 50 to 361 s each on 16 vCPUs (AMD EPYC, Intel Xeon).", "r²SCAN+rVV10 single point on a slab in our DFT code, with a search for lower electronic states, 2 runs (96 to 99 atoms): 123 to 131 s each on 16 vCPUs (AMD EPYC).", "optB88-vdW single point on a slab in our DFT code, with a search for lower electronic states, 2 runs (96 to 99 atoms): 73 to 105 s each on 16 vCPUs (AMD EPYC, Intel Xeon).", "RPBE single point on a slab in our DFT code, with a search for lower electronic states, 2 runs (96 to 99 atoms): 39 to 47 s each on 16 vCPUs (AMD EPYC, Intel Xeon).", "searches for saddles and their ends with a learned potential, and not DFT (99 atoms): 24 s on one shared H100.", "rev-vdW-DF2 force constants of an adsorbate by finite differences in our DFT code (99 atoms): 549 s on 16 vCPUs (Intel Xeon)."]}